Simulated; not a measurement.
{"formula": "BaCaAlF7", "space_group": "P2/c", "property": "Seebeck coefficient against doping and temperature", "of": {"carriers": "electrons"}, "method": {"name": "Boltzmann equation at a constant relaxation time, on r²SCAN's bands with spin–orbit coupling", "program": "The DFT code and BoltzTraP2 26.3.1", "known_error": "In our only tests with gaps over 1 eV in r²SCAN, on three oxides and TiCoSb, whose gaps reach 2.2 eV, it fell short of all 14 measured coefficients, typically by a third. Our checks add no k-points between the lines that a note describes, so a value can occasionally be off by several times what they show, above all where many bands cross near an edge, as in a supercell."}, "notes": ["Each mass is that of one parabolic band with as many electrons and the same conductivity or Seebeck coefficient.", "The values without an axis are for grains of all orientations side by side. In so low a symmetry the axes are the conductivity's principal ones, which are found anew at each doping and temperature.", "While one sign of carrier conducts, the coefficient depends on how the relaxation time changes with energy, and not on its length. The second set of values has scattering in proportion to the density of states, which in doped crystals missed measurements by more, nearly always falling short, and sometimes had the wrong sign.", "The highest power factor is sought among the dopings of 10¹⁷ to 10²¹ per cm³ that give the coefficient the carriers' own sign, and leave the Fermi level within 0.5 eV of the gap.", "Doping only moves the Fermi level in the static crystal's bands, which is crude at 10²¹ per cm³. Phonon drag and polarons are left out, and whether the crystal can be so doped or so heated isn't calculated.", "The remaining notes are on the crystal's structure and ground state.", "The gap of a halide in r²SCAN is typically 25 to 35% too narrow, by our tests."], "structure": {"cell": {"a": 5.349, "b": 5.366, "c": 19.323, "beta": 103.73}, "sites": [["Ba", "4g", 0.1822, 0.2389, 0.4325], ["Ca", "2e", 0, 0.6784, 0.25], ["Ca", "2f", 0.5, 0.2051, 0.25], ["Al", "4g", 0.3183, 0.226, 0.6195], ["F", "4g", 0.0041, 0.282, 0.5606], ["F", "4g", 0.1581, 0.0304, 0.6756], ["F", "4g", 0.224, 0.3612, 0.3079], ["F", "4g", 0.2619, 0.4848, 0.674], ["F", "4g", 0.3398, 0.0464, 0.0658], ["F", "4g", 0.3838, 0.8604, 0.3188], ["F", "4g", 0.4639, 0.4076, 0.5641]], "relaxed_in": "r²SCAN", "starting_structure": "a measured one from the Crystallography Open Database"}, "values": {"net_doping_per_cm3": [1e+18, 1e+19, 1e+20, 1e+21], "seebeck_coefficient_microvolt_per_K": {"300 K": [-414, -222, -73, null], "600 K": [-503, -307, -130, null], "900 K": [-554, -357, -171, null]}, "seebeck_coefficient_with_scattering_by_density_of_states_microvolt_per_K": {"300 K": [-369, -181, -48, null], "600 K": [-456, -261, -92, null], "900 K": [-506, -309, -127, null]}, "seebeck_coefficient_by_axis_microvolt_per_K": {"best conducting": {"300 K": [-414, -222, -73, null], "600 K": [-504, -308, -132, null], "900 K": [-557, -360, -174, null]}, "second": {"300 K": [-414, -222, -73, null], "600 K": [-504, -308, -131, null], "900 K": [-556, -359, -173, null]}, "third": {"300 K": [-414, -222, -72, null], "600 K": [-502, -305, null, null], "900 K": [-550, -353, null, null]}}, "conductivity_over_relaxation_time_1e18_per_ohm_m_s": {"300 K": [0.052, 0.51, 5.0, null], "600 K": [0.05, 0.5, 4.8, null], "900 K": [0.048, 0.48, 4.6, null]}, "conductivity_over_relaxation_time_by_axis_1e18_per_ohm_m_s": {"best conducting": {"300 K": [0.053, 0.53, 5.1, null], "600 K": [0.052, 0.52, 5.0, null], "900 K": [0.05, 0.5, 4.9, null]}, "second": {"300 K": [0.053, 0.52, 5.1, null], "600 K": [0.051, 0.51, 4.9, null], "900 K": [0.049, 0.49, 4.8, null]}, "third": {"300 K": [0.049, 0.48, 4.7, null], "600 K": [0.047, 0.47, null, null], "900 K": [0.045, 0.44, null, null]}}, "fermi_level_above_the_conduction_band_bottom_eV": {"300 K": [-0.06, 0.01, 0.14, null], "600 K": [-0.17, -0.05, 0.12, null], "900 K": [-0.31, -0.13, 0.09, null]}, "conductivity_mass_in_electron_masses": {"300 K": [0.55, 0.55, 0.57, null], "600 K": [0.56, 0.56, 0.58, null], "900 K": [0.59, 0.59, 0.61, null]}, "seebeck_mass_in_electron_masses": {"300 K": [0.54, 0.54, 0.54, null], "600 K": [0.54, 0.54, 0.54, null], "900 K": [0.54, 0.54, 0.53, null]}, "highest_power_factor_over_relaxation_time_1e10_W_per_m_K2_s": {"300 K": 3.1, "600 K": 8.1, "900 K": 14}, "doping_at_that_power_factor_per_cm3": {"300 K": 3e+19, "600 K": 9e+19, "900 K": 1e+20}, "seebeck_coefficient_at_that_power_factor_microvolt_per_K": {"300 K": -133, "600 K": -140, "900 K": -149}, "gap_of_these_bands_eV": 8.19}, "ground_state": {"method": "r²SCAN", "program": "dft", "energy_above_hull_meV_per_atom": 0, "magnetic_order": "none"}, "notes_on_the_results": {"notes": ["The bands have a gap of 8.19 eV, against a gap of 8.19 eV without spin–orbit coupling.", "The sums count the calculated bands' states within 1.2 eV of the band edges, with BoltzTraP2's limit on the Fermi function's argument (fd._FD_XMAX) set to 60. For the second set, our script finds the mean squared velocity at each energy in bins of 0.005 meV, on up to eight randomly shifted k-meshes.", "BoltzTraP2 interpolated the bands from 780 k-points that symmetry leaves distinct, and misses further points near the edges by about 1 meV. The crystal's lattice planes lie up to 18.8 Å apart, so each k-point near a band edge was put on a line of 16 across the zone, at right angles to those planes. As a check, the sums were repeated with lines of half as many, and with a Fourier series that is smoother from one line to the next, each time with other random shifts. That changes the given tables of Seebeck coefficients and conductivities by 5% or less, with a coefficient's size taken as at least 86 μV/K and at most 500. Any that it changes by over 5%, or doesn't give, is null, as is an axis's coefficient wherever its conductivity is. So is any mass or power factor that rests on one, or itself changes by over 10%, or whose best doping isn't settled.", "A Seebeck coefficient is also null where the Fermi level would lie over 0.5 eV beyond the gap, which wasn't calculated."]}, "run_times": {"this_property": ["r²SCAN+SOC single point with band energies, 3 runs (40 atoms, 18 k-points): from 55 s (bands at 25 k-points) to 2.3 min (bands at 64 k-points) on 16 vCPUs, summing to 4.2 min.", "r²SCAN+SOC single point with band energies, 5 runs (40 atoms, 18 k-points): from 4.9 min (bands at 133 k-points) to 28 min (bands at 134 k-points) on 16 vCPUs (Intel Xeon), summing to 58 min.", "BoltzTraP2, band interpolation and Boltzmann transport, 3 runs (40 atoms, 38 bands): from 44 s (396 irreducible k-points) to 1.7 min (780 irreducible k-points) on 4 vCPUs (AMD EPYC), summing to 3.9 min.", "Together these used 17 vCPU-hours."]}}